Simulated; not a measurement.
{"formula": "BaTiPdAs2", "space_group": "I-4m2", "property": "refractive index and optical absorption", "method": {"name": "r²SCAN by independent particles, moved to HSE06's gap, without excitons, local fields, phonons or spin–orbit coupling", "program": "dft", "known_error": "In our tests on 54 crystals with direct gaps over 1.2 eV, it missed the refractive index measured below the gap by 3% on average, while Abbe numbers were about a quarter too high, and absorption near the edge was often only half the measured."}, "notes": ["The onsets share the error of HSE06's gap. In our tests on nine compounds of Pd, Pt or Ir without moments, none an oxide, fluoride or chloride, HSE06 missed the measured gap by 0.3 eV on average, either way."], "caution": "Some of these results are doubtful; see the notes after them.", "values": {"refractive_index_at_long_wavelengths": 4.39, "electronic_permittivity": 19.3, "refractive_index_at_589_nm": 3.26, "birefringence_at_long_wavelengths": 0.219, "birefringence_at_589_nm": 0.005, "abbe_number": null, "onset_of_direct_absorption_at_1_per_μm_eV": 0.5, "onset_above_band_gap_eV": 0.12, "onset_of_direct_absorption_at_10_per_μm_eV": 0.92, "direct_absorption_at_589_nm_per_μm": 36, "efficiency_of_an_ideal_solar_cell_0.5_μm_thick_by_direct_absorption_percent": 8.5}, "structure": {"cell": {"a": 4.142, "c": 13.435}, "sites": [["Ba", "2a", 0, 0, 0], ["Ti", "2c", 0, 0.5, 0.25], ["Pd", "2d", 0, 0.5, 0.75], ["As", "4e", 0, 0, 0.3595]], "relaxed_in": "r²SCAN", "starting_structure": "a calculated one from the Alexandria database"}, "ground_state": {"method": "r²SCAN", "program": "dft", "energy_above_hull_meV_per_atom": 0, "magnetic_order": "none"}, "notes_on_the_results": {"notes": ["Every transition is moved up by 0.34 eV, which makes the least direct gap 0.50 eV, as in HSE06. The band gap in HSE06 is 0.38 eV, and without phonons nothing is absorbed between the two.", "The transition across r²SCAN's least direct gap, at Γ, is weak: its Kane energy 2|p|²/m is 0.14 eV, as a mean over polarisations (0.00 across c and 0.43 along c). The first transition at that point whose mean Kane energy is 1 eV or more lies 2.24 eV higher.", "The polarisations' onsets lie close together: their spread, from where one reaches 1 per μm to where all do, is 0.05 eV.", "Up to 8 eV, the mean ε₂, smoothed, has peaks of 13 at 2.0 eV, 15 at 3.1 eV, 8.9 at 4.5 eV and 9.5 at 5.4 eV.", "Light of 589 nm lies above the direct gap, so the index there is the real part of a complex one, which we haven't tested and which can change fast with the wavelength. The mean index rises by 0.1044 from 656 to 486 nm, for an Abbe number of 21.5, which doesn't count, since the crystal absorbs at or near those wavelengths.", "Sunlight (AM1.5G) offers 67.2 mA/cm² above the band gap of 0.38 eV, of which a film 500 nm thick on a mirror, with no reflection at its front, absorbs 66.3 by direct transitions. With only the radiative loss of a perfect absorber with that gap, a film's efficiency would be 8.5%. That is as uncertain as the absorption near the edge.", "The shift exceeds the gap that it corrects, so the strength of the absorption near the edge is uncertain.", "The remaining notes are on the crystal's structure and ground state.", "In r²SCAN, a gap as narrow as this crystal's is often half the real one, or less."]}, "run_times": {"this_property": ["HSE06 single point with band energies, 2 runs (5 atoms, 147 k-points): 30 s (bands at 5 k-points) and 35 s (bands at 8 k-points) on 16 vCPUs (AMD EPYC).", "r²SCAN single point with independent-particle optics, 2 runs (5 atoms, 512 k-points): 27 s (1 k-point for the optics, 22 empty bands) and 3.9 min (38 empty bands) on 4 vCPUs (AMD EPYC).", "Together these used 35 vCPU-minutes."]}}